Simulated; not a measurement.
{"subject": "Segregation of Al in place of Co to the coincidence interface of Si-terminated CoSi2(111) with N-terminated wurtzite AlN(000-1)", "series": ["Guests in place of Co at the coincidence interface of Si-terminated CoSi2(111) with N-terminated wurtzite AlN(000-1), in which the guest changes", "Al in place of Co at the interfaces of CoSi2 (fluorite), in which the other material or the faces that meet changes"], "method": "Plane-wave PAW r²SCAN, at a cutoff of 510 eV, with no spin–orbit coupling, zero-point energy or entropy. The periodic cell has 212 sites and one guest for every 1.10 nm² of the interface, 11.3 Å from its images. Its size is fixed, and its second interface, whose atoms are held, is 12.4 Å away across the CoSi2. The learned potential PET-MAD proposed forms at the interface from 51 starts. r²SCAN relaxed 7 of those forms, mostly the likeliest to be lowest. The perfect crystal, in a cell of 96 sites, was searched likewise. Throughout, the perfect crystal included, the guest replaces one Co atom. It may prefer another sort of site, which isn't compared here. A guest beside a vacancy wasn't tried, and a large one may lie lower there. Nor was it tried on the sites of the AlN or inside that, where it may lie lower. Relaxations ran to 0.015 eV/Å, looser than the program's default, on 4 k-points with a Gaussian smearing of 0.25 eV. Each energy is a single point on 25 k-points, at a smearing of 0.15 eV, with a search for lower electronic states, extrapolated to no smearing. In those the program solves a few k-points and interpolates to the rest, which isn't its default, and the search's trials take a coarser mesh. The other cells' meshes are about as dense. The other methods are such single points on r²SCAN's lowest structures, scaled to their own volume of CoSi2: PBEsol (480 eV, lengths × 0.9993) and RPBE (480 eV, lengths × 1.0144). Neighbours are an element's atoms up to 1.25 times as far as its nearest. A Bader charge is left out where the program warned that the basins are ill-defined. A segregation energy is a form's energy less that of the guest's lowest form in the perfect crystal, so a negative one means that the interface binds it. Whether the guest would dissolve or precipitate isn't tested.", "known_errors": "In our tests on 6 cases at interfaces, twice the area moved the lowest segregation energy by 0.04 eV on average (8% of the mean size, and at most 0.11 eV), and the change in the work of separation by 0.07 eV on average (8% of the mean size, and at most 0.18 eV). Harder searches on other potentials found a form over 0.05 eV lower, in the bulk or at the interface, in none of 20 random cases, and on the faces in 4 of 20. None of those tests had a compound wire or SiO2. ", "lab_check": "Too few measurements could be compared to pass or fail our segregation energies at interfaces. Against the only one, a loosely measured enthalpy at Al's interface with Al₂O₃, r²SCAN bound the guest too weakly, by 57% of the measured size.", "clean_interface": {"method": "r²SCAN", "surface_cells_of_wire_and_partner": [9, 13], "angle_between_their_shortest_lattice_vectors_deg": 13.9, "wire_strain_percent": 0, "partner_principal_strains_percent": [0.7, 0.7], "wire_thickness_A": 12.4, "partner_thickness_A": 10.2, "wire_atoms_in_a_full_layer": 27, "wire_atoms_added_at_the_interface": 0, "wires_outer_layers": [{"atoms": 27, "spacing_from_the_partners_first_layer_A": 2.49}], "pairs_across_the_interface": {"Co-Al": {"shortest_A": 2.85, "within_2.96_A": {"pairs_per_nm2": 0.9, "mean_A": 2.85}}, "Co-N": {"shortest_A": 2.1, "within_2.36_A": {"pairs_per_nm2": 2.7, "mean_A": 2.16}}, "Si-Al": {"shortest_A": 2.71, "within_2.78_A": {"pairs_per_nm2": 5.4, "mean_A": 2.74}}, "Si-N": {"shortest_A": 1.81, "within_2.18_A": {"pairs_per_nm2": 9.1, "mean_A": 1.85}}}, "a_layer_of_the_wire": "It has 3 planes, over which its values are means. The outermost plane is 1.77 Å from the partner's first layer.", "work_of_separation_J_m2": 3.28, "work_of_adhesion_against_a_perfect_face_J_m2": 3.28, "work_of_parting_one_layer_within_the_wire_J_m2": 2.78, "found_by": "learned potentials' searches over translations and the number of the wire's formula units, with the lowest forms relaxed in r²SCAN. The orientation and termination were chosen, and the interface was kept sharp."}, "in_the_perfect_crystal": [{"form": "in place of Co", "r²SCAN": {"site_without_the_guest": {"neighbours": "8 Si at a mean 2.30 Å", "Voronoi_volume_A3": 10.6}, "guest_to_neighbours_A": {"Si": [2.48, 2.48, 2.48, 2.48, 2.48, 2.48, 2.48, 2.48]}, "guest_Voronoi_volume_A3": 13.2, "largest_move_of_the_host_A": 0.18, "guest_Bader_charge_e": 1.88}}], "at_the_interface": [{"form": "in place of Co, 1.2 Å from the plane", "such_places_per_nm2": 0.91, "r²SCAN": {"site_without_the_guest": {"neighbours": "1 N at a mean 2.10 Å and 7 Si at a mean 2.49 Å", "Voronoi_volume_A3": 12.3}, "guest_to_neighbours_A": {"N": [1.93], "Si": [2.51, 2.58, 2.63, 2.67, 2.78, 2.83, 2.84]}, "guest_Voronoi_volume_A3": 14.4, "largest_move_of_the_host_A": 0.32, "guest_Bader_charge_e": 2.08, "segregation_energy_eV": -2.09}}, {"form": "in place of Co, 1.2 Å from the plane", "such_places_per_nm2": 0.91, "r²SCAN": {"site_without_the_guest": {"neighbours": "1 N at a mean 2.19 Å, 7 Si at a mean 2.49 Å and 3 Al at a mean 3.24 Å", "Voronoi_volume_A3": 12.5}, "guest_off_that_site_A": 0.35, "guest_to_neighbours_A": {"N": [1.93], "Si": [2.48, 2.57, 2.61, 2.86, 2.88, 3.05], "Co": [2.5]}, "guest_Voronoi_volume_A3": 14.6, "largest_move_of_the_host_A": 0.68, "guest_Bader_charge_e": 2.08, "segregation_energy_eV": -1.95}}, {"form": "in place of Co, 1.1 Å from the plane", "such_places_per_nm2": 0.91, "r²SCAN": {"site_without_the_guest": {"neighbours": "1 N at a mean 2.18 Å, 7 Si at a mean 2.41 Å and 3 Al at a mean 3.20 Å", "Voronoi_volume_A3": 11.3}, "guest_off_that_site_A": 0.46, "guest_to_neighbours_A": {"N": [1.91], "Si": [2.34, 2.55, 2.58, 2.68, 2.81]}, "guest_Voronoi_volume_A3": 14.6, "largest_move_of_the_host_A": 0.63, "guest_Bader_charge_e": 2.09, "segregation_energy_eV": -1.55}}, {"form": "off its site, 2.6 Å from the plane, with one Co site left empty 2.3 Å away", "such_places_per_nm2": 0.91, "r²SCAN": {"site_without_the_guest": {"neighbours": "7 Si at a mean 2.28 Å", "Voronoi_volume_A3": 11.5}, "guest_off_that_site_A": 2.3, "guest_to_neighbours_A": {"Si": [2.36, 2.44, 2.62, 2.67, 2.79, 2.83, 2.86, 2.87], "Co": [2.52, 2.54, 2.59, 2.62]}, "guest_Voronoi_volume_A3": 13.8, "largest_move_of_the_host_A": 1.15, "segregation_energy_eV": -0.92}}, {"form": "off its site, 2.9 Å from the plane, with one Co site (the roomiest) left empty 1.8 Å away", "such_places_per_nm2": 0.91, "r²SCAN": {"site_without_the_guest": {"neighbours": "7 Si at a mean 2.34 Å and 4 Co at a mean 3.34 Å", "Voronoi_volume_A3": 12.7}, "guest_off_that_site_A": 1.84, "guest_to_neighbours_A": {"Si": [2.44, 2.54, 2.55, 2.55, 2.63, 2.66, 2.76, 2.81], "Co": [2.45, 2.47, 2.72, 2.85]}, "guest_Voronoi_volume_A3": 13.8, "largest_move_of_the_host_A": 0.39, "guest_Bader_charge_e": 2.14, "segregation_energy_eV": -0.63}}, {"form": "off its site, 2.6 Å from the plane, with one Co site left empty 2.3 Å away", "such_places_per_nm2": 0.91, "r²SCAN": {"site_without_the_guest": {"neighbours": "7 Si at a mean 2.34 Å and 2 Co at a mean 2.99 Å", "Voronoi_volume_A3": 12.5}, "guest_off_that_site_A": 2.26, "guest_to_neighbours_A": {"Si": [2.33, 2.42, 2.53, 2.65, 2.69, 2.87], "Co": [2.39, 2.45, 2.58, 2.67]}, "guest_Voronoi_volume_A3": 13.0, "largest_move_of_the_host_A": 0.89, "guest_Bader_charge_e": 2.13, "segregation_energy_eV": -0.53}}, {"form": "in place of Co, 2.1 Å from the plane (the tightest site)", "such_places_per_nm2": 0.91, "r²SCAN": {"site_without_the_guest": {"neighbours": "7 Si at a mean 2.25 Å and 2 Co at a mean 3.28 Å", "Voronoi_volume_A3": 11.1}, "guest_to_neighbours_A": {"Si": [2.32, 2.39, 2.4, 2.42, 2.47, 2.47, 2.64], "Co": [2.93, 3.47, 3.62], "N": [3.14, 3.51, 3.58]}, "guest_Voronoi_volume_A3": 13.9, "largest_move_of_the_host_A": 0.27, "guest_Bader_charge_e": 2.03, "segregation_energy_eV": 0.72}}], "lowest_form": {"segregation_energy_eV": {"r²SCAN": -2.09, "PBEsol": -2.03, "RPBE": -1.95}, "agreement": "The methods agree on the sign. In r²SCAN, PBEsol and RPBE the interface binds the guest. They span 0.14 eV, or 7% of the largest."}, "structure": {"about": "The lowest form at the interface, relaxed in r²SCAN, in Å, from the guest outwards. The interface is normal to z.", "cell": [[11.276, 0.0, 0.0], [-5.638, 9.765, 0.0], [-1.147, 0.171, 22.609]], "atoms": "Al 0.00 0.00 0.00; N -0.24 0.01 1.92; Si -1.88 1.00 -1.33; Si 0.20 -2.22 -1.29; Si 2.01 -1.68 0.26; Si 1.96 1.45 -1.10; Si -2.66 -0.80 0.26; Si 0.41 2.80 0.09; Si 0.20 0.46 -2.80; Al 1.10 1.18 2.53; Al 0.13 -1.77 2.50; Al -1.94 0.55 2.54; Co -1.81 -2.81 -0.33; Co 3.36 0.17 0.03; N 1.93 -2.16 1.99; N 0.55 2.92 1.90; N 2.83 0.69 2.07; Co -1.46 3.19 -1.00; N -1.12 -3.04 1.94; N -3.16 -0.78 2.00; Co 0.13 -1.64 -3.56; Si -3.20 2.28 0.10; N -2.62 2.25 1.88; Co 2.11 -3.46 -1.00; Co -1.64 1.59 -3.51; Co -4.14 0.35 -0.84; Co 2.05 1.65 -3.36; Si -1.76 -2.72 -2.80; Al 3.31 -0.99 2.57; Si 3.74 -1.82 -1.40; Al -1.21 3.48 2.40; Co 2.15 3.73 -0.96; Si -3.78 -1.92 -1.45; Al -2.79 -2.58 2.49; Si 2.03 -2.68 -3.10; Si 3.90 0.48 -2.57; N 1.06 1.21 4.42; Si -3.58 0.48 -3.02; N 0.18 -1.77 4.41; Si -1.69 -0.57 -4.45; Si 3.84 2.93 0.16; Si 2.03 -0.48 -4.36; N -1.97 0.51 4.42; Si 0.70 -4.81 0.13; Si 0.20 4.68 -1.57; Al -0.24 -0.02 5.01; Al 1.94 4.12 2.43; Si 0.20 2.65 -4.43; Al 2.32 -3.95 2.46; Al 4.06 1.89 2.69; Si -1.65 3.81 -3.17; Co -3.57 -1.66 -3.70; Si 2.03 3.89 -3.16; Si 5.29 -1.14 0.24; Al -0.78 -4.76 2.51; Co 3.91 -1.56 -3.63; Al -4.89 -0.27 2.63; Si -3.39 4.15 -1.51; N 3.26 -1.05 4.46; N -1.14 3.47 4.33; N 5.11 -1.50 2.02; Al -4.28 2.80 2.55; Al 2.78 0.70 5.06; Al 0.60 2.96 4.97; Al 1.92 -2.27 5.00; N -2.86 -2.55 4.39; Si 0.16 -3.78 -4.48; Al -1.12 -3.04 4.97; Si -5.80 1.22 0.34; Si 4.00 -4.41 -0.04; Al -2.44 2.25 5.00; Al -3.25 -0.79 5.01; N -5.49 1.43 2.12; Co -5.23 3.01 -0.83; Si 0.17 -1.63 -5.91; Si -3.60 2.67 -4.37; Co -1.67 -4.85 -3.61; N 4.04 -4.50 1.82; N 1.93 4.18 4.34; Si -1.69 1.59 -5.90; Co 2.04 -4.85 -3.61; N 2.34 -4.02 4.37; Si 2.07 1.61 -5.84; N 4.09 1.96 4.53; Co 5.60 -3.00 -0.91; Si 3.95 2.66 -4.33; N -0.71 -4.80 4.41; Co -5.51 1.56 -3.36; N -4.18 2.76 4.43; N -4.98 -0.28 4.49; Al 5.44 -3.32 2.41; N -4.67 4.61 1.91; N -0.25 -0.02 6.90; Co 2.05 -0.53 -6.66; Co -1.69 -0.56 -6.77; Si 3.90 -3.75 -4.49; Si 5.79 -2.74 -3.13; Si -3.58 -1.63 -5.99; Co 0.20 2.66 -6.68; Al 4.98 -1.57 5.01; Si -5.47 3.77 -2.96; Si 5.80 -0.53 -4.40; Si 3.93 -1.62 -5.95; N 0.62 2.97 6.88; N 1.92 -2.28 6.90; N 2.78 0.71 6.95; Si 0.19 0.52 -7.50; N -1.10 -3.03 6.85; Al -5.45 1.47 5.06; N -2.43 2.23 6.89; N -3.28 -0.79 6.88; N 5.40 -3.32 4.33; Al 0.18 -1.77 7.48; Al 1.05 1.22 7.53; Al -2.00 0.46 7.48; Co 0.17 -3.79 -6.78; Al 4.08 -4.54 4.96; Si -1.69 -4.89 -5.94; Si 2.04 -4.88 -5.95; Co -3.60 2.68 -6.62; Si -5.48 1.61 -5.79; Co 3.94 2.68 -6.62; Al -4.61 4.51 5.01; Si -1.68 -2.71 -7.53; Si 2.06 -2.70 -7.49; Al 3.23 -1.04 7.53; Si -3.58 0.55 -7.47; Al -1.11 3.46 7.47; Al -2.85 -2.55 7.38; N 7.19 -3.88 1.87; Si 7.45 -3.95 0.04; Si 3.94 0.54 -7.46; Si -1.71 3.77 -7.40; Co 5.81 -4.86 -3.86; N -7.57 3.57 1.91; Si 2.07 3.76 -7.48; N 4.96 -1.57 6.91; Co 3.93 -3.78 -6.74; Si -7.16 4.84 -1.32; Al 4.08 1.96 7.54; Al 1.92 4.21 7.48; Al 2.36 -4.02 7.48; Co 5.82 -0.53 -6.68; Al -0.69 -4.77 7.48; N -5.46 1.46 6.94; Al -4.17 2.73 7.49; Al -5.02 -0.31 7.49; Si 2.09 -0.55 -8.93; N 4.09 -4.55 6.86; Si -1.67 -0.55 -9.05; Si 0.19 2.67 -8.94; N -4.59 4.49 6.90; Al 7.12 -3.83 4.94; N 0.16 -1.75 9.37; N 1.04 1.22 9.43; N -2.05 0.44 9.37; Si 7.74 -3.78 -4.53; Si 5.84 -4.88 -6.09; Al 5.41 -3.31 7.47; Si 0.16 -3.81 -9.06; Si 5.82 -2.69 -7.51; Al -7.63 3.71 5.04; Co 0.25 0.50 -9.87; Si -5.47 3.77 -7.45; Si -3.60 2.71 -8.90; N -2.86 -2.55 9.23; N 3.22 -1.05 9.43; N -1.11 3.44 9.37; Al -0.32 0.02 10.04; Si 3.91 2.68 -8.90; Co 2.08 -2.71 -9.85; Al 1.86 -2.30 10.02; Al -1.18 -2.98 9.95; Al -2.44 2.21 9.93; N 1.96 4.21 9.38; Co -3.58 0.56 -9.82; N 2.38 -4.02 9.37; Al 0.63 3.02 10.02; Si 3.96 -3.78 -8.97; Si 0.22 -1.63 -10.39; Co -1.70 3.79 -9.67; Al -3.30 -0.88 9.95; N -0.68 -4.73 9.38; Si -1.68 1.64 -10.27; Al 2.78 0.71 10.15; N 7.12 -3.82 6.83; Co 3.94 0.54 -9.84; N -4.18 2.73 9.38; Si 2.09 1.62 -10.30; N -5.04 -0.34 9.39; Si 5.82 -0.51 -8.93; Co 2.05 3.78 -9.81; Co -1.70 -2.71 -10.27; N -7.62 3.72 6.92; Co 7.73 -3.79 -6.83; Si -3.60 -1.58 -10.38; Si 3.93 -1.60 -10.31; Al 4.94 -1.63 10.05; N 5.44 -3.34 9.36; Al -5.41 1.42 10.03; Si 2.06 -4.92 -10.27; Si -1.71 -4.93 -10.37; Al 4.11 -4.56 9.94; Co 5.83 -2.63 -9.87; Si -5.47 1.61 -10.29; Al -4.58 4.50 9.94; Co -5.53 3.75 -9.80; N -7.18 1.97 9.45; Si 7.71 -3.77 -9.08; Si 5.80 -4.88 -10.27; Al 7.20 -3.78 9.96; Al -7.55 3.75 10.04"}, "run_times": ["relaxations with the learned potential PET-MAD, which propose the guest's sites, 2 runs (96 to 212 atoms): 104 to 602 s each on 16 vCPUs (AMD EPYC).", "r²SCAN relaxation, 16 runs (96 to 212 atoms): 70 to 740 s each on 8 vCPUs (AMD EPYC, AMD EPYC 9755, Intel Xeon).", "r²SCAN single point, with a search for lower electronic states, in the DFT code, 2 runs (96 atoms): 477 to 515 s each on 8 vCPUs (AMD EPYC).", "PBEsol stresses of the perfect crystal, for its lattice, in the DFT code (3 atoms): 6 s on 16 vCPUs (AMD EPYC).", "PBEsol single point, with a search for lower electronic states, in the DFT code, 2 runs (96 atoms): 220 to 275 s each on 8 vCPUs (AMD EPYC, Intel Xeon).", "RPBE stresses of the perfect crystal, for its lattice, in the DFT code (3 atoms): 6 s on 16 vCPUs (AMD EPYC).", "RPBE single point, with a search for lower electronic states, in the DFT code, 2 runs (96 atoms): 225 to 517 s each on 8 vCPUs (AMD EPYC, Intel Xeon).", "r²SCAN single point, with a search for lower electronic states, in the DFT code, 6 runs (212 atoms): 764 to 3,465 s each on 16 vCPUs (AMD EPYC, Intel Xeon).", "r²SCAN single point, with a search for lower electronic states, in the DFT code, in which at least one calculation stopped for want of memory, 2 runs (212 atoms): 810 to 997 s each on 16 vCPUs (AMD EPYC).", "r²SCAN single point, with a search for lower electronic states, in the DFT code, 2 runs (212 atoms): 768 to 1,226 s each on 32 vCPUs (Intel Xeon).", "PBEsol single point, with a search for lower electronic states, in the DFT code (212 atoms): 33 s on one H100.", "PBEsol single point, with a search for lower electronic states, in the DFT code (212 atoms): 445 s on 16 vCPUs (AMD EPYC).", "RPBE single point, with a search for lower electronic states, in the DFT code (212 atoms): 36 s on one H100.", "RPBE single point, with a search for lower electronic states, in the DFT code (212 atoms): 35 s on one H200."]}